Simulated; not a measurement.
{"formula": "C9H12Cu2N8O3", "space_group": "P-1", "property": "effective masses", "method": {"name": "r²SCAN+rVV10 without spin–orbit coupling or phonons, as the bare bands' conductivity masses, averaged over each edge's carriers at 300 K", "program": "The DFT code and BoltzTraP2 26.3.1"}, "notes": ["A carrier's mass is the harmonic mean over directions.", "The distance to the next band is the least at one k-point, among the states within 0.1 eV of the edge.", "A density-of-states mass is that of one band with both spins which would hold as many carriers.", "The moments are held in their order, which a real crystal may have lost at 300 K. Another order, even of nearly the same energy, can halve or double a heavy mass.", "Values are capped at 50 mₑ. A heavier mass is only rough, and the interpolation's noise can make it far too light.", "Coordinates of k are in the reciprocal axes of the conventional cell.", "The remaining notes are on the crystal's structure and ground state.", "r²SCAN binds monovalent Cu in oxides too weakly against divalent Cu and the metal, by about 0.1 eV for each Cu atom in our test against measurement. So it makes Cu₂O unstable against CuO and Cu, though the real one is stable.", "Without a U, the gap in r²SCAN+rVV10 of a compound with moments on an open d shell can be several times too narrow.", "r²SCAN+rVV10 can choose the wrong magnetic order, or give one to a crystal that really has none."], "caution": "Some of these results are doubtful; see the notes after them.", "structure": {"cell": {"a": 7.957, "b": 8.503, "c": 10.562, "alpha": 75.62, "beta": 77.94, "gamma": 76.3}, "sites": [["Cu", "2i", 0.0175, 0.1275, 0.3394], ["Cu", "2i", 0.4193, 0.9771, 0.1619], ["C", "2i", -0.002, 0.7585, 0.1411], ["C", "2i", 0.0866, 0.8662, 0.1873], ["C", "2i", 0.1663, 0.577, 0.8846], ["C", "2i", 0.2061, 0.3654, 0.3428], ["C", "2i", 0.3249, 0.8191, 0.4768], ["C", "2i", 0.342, 0.2132, 0.3186], ["C", "2i", 0.3411, 0.318, 0.9318], ["C", "2i", 0.427, 0.3485, 0.6075], ["C", "2i", 0.5039, 0.2524, 0.2226], ["O", "2i", 0.0097, 0.9199, 0.2903], ["O", "2i", 0.2298, 0.897, 0.1179], ["O", "2i", 0.261, 0.1203, 0.2635], ["N", "2i", 0.0487, 0.3054, 0.4214], ["N", "2i", 0.0746, 0.6943, 0.8343], ["N", "2i", 0.2151, 0.8799, 0.5528], ["N", "2i", 0.2699, 0.462, 0.953], ["N", "2i", 0.3013, 0.4527, 0.6114], ["N", "2i", 0.4122, 0.1809, 0.9289], ["N", "2i", 0.3989, 0.9029, 0.8189], ["N", "2i", 0.4397, 0.7739, 0.3809], ["H", "2i", 0.0623, 0.6046, 0.5828], ["H", "2i", 0.0623, 0.256, 0.5181], ["H", "2i", 0.0999, 0.2911, 0.7803], ["H", "2i", 0.0668, 0.1667, 0.942], ["H", "2i", 0.0942, 0.6592, 0.1044], ["H", "2i", 0.1718, 0.4368, 0.2475], ["H", "2i", 0.2527, 0.4425, 0.3917], ["H", "2i", 0.3188, 0.9703, 0.7524], ["H", "2i", 0.3212, 0.8795, 0.9089], ["H", "2i", 0.3803, 0.1396, 0.414], ["H", "2i", 0.415, 0.6962, 0.7329], ["H", "2i", 0.4652, 0.3416, 0.1348]], "relaxed_in": "r²SCAN+rVV10", "starting_structure": "a measured one from the Crystallography Open Database"}, "values": {"electron_mass_mₑ": "over 50", "electron_masses_by_direction_mₑ": {"along a": 40, "at 14° from b": "over 50", "at 6° from the normal to the ab plane": "over 50"}, "electron_density_of_states_mass_mₑ": 16, "effective_density_of_conduction_states_at_300_K_per_cm3": 1.6e+21, "conduction_bottom_at": "zone-boundary point k = (0.5, 0, 0)", "distance_to_the_next_conduction_band_of_its_spin_eV": 0.0, "distance_to_the_conduction_bottom_of_the_other_spin_eV": 0.02, "hole_mass_mₑ": "over 50", "hole_masses_by_direction_mₑ": {"at 12° from [1−10]": "over 50", "at 10° from [110]": "over 50", "at 12° from the normal to the ab plane": "over 50"}, "hole_density_of_states_mass_mₑ": 12, "effective_density_of_valence_states_at_300_K_per_cm3": 9.8e+20, "valence_top_at": "near k = (0.17, 0.3, 0.47)", "distance_to_the_next_valence_band_of_its_spin_eV": 0.0, "distance_to_the_valence_top_of_the_other_spin_eV": 0.05}, "ground_state": {"method": "r²SCAN+rVV10", "program": "dft", "energy_above_hull_meV_per_atom": 250, "magnetic_order": "ferrimagnetic"}, "notes_on_the_results": {"notes": ["Electrons, whose edge lies at the zone-boundary point k = (0.5, 0, 0): 39.9 mₑ along a, 140 at 14° from b and 1500 at 6° from the normal to the ab plane, with a harmonic mean of 91. Their density-of-states mass, that of one band with both spins which would hold as many carriers as all their valleys do, is 16.1 mₑ. At the edge's own wavevector, the next band of its spin lies 0.07 eV higher. Among the states within 0.1 eV of the edge, that vertical distance falls to zero. The other spin's edge lies about 0.02 eV higher.", "Holes, whose edge lies at a point near k = (0.17, 0.3, 0.47): 53 mₑ at 12° from [1−10], 100 at 10° from [110] and 160 at 12° from the normal to the ab plane, with a harmonic mean of 87. Their density-of-states mass, that of one band with both spins which would hold as many carriers as all their valleys do, is 11.5 mₑ. At the edge's own wavevector, the next band of its spin lies 0.10 eV lower. Among the states within 0.1 eV of the edge, that vertical distance falls to zero. The other spin's edge lies about 0.05 eV lower.", "HSE06 puts the valence top at zone-boundary point k = (0.5, 0.5, 0.5), so the holes' masses may differ from these.", "The gap of these bands, 1.70 eV, is well under HSE06's, 3.94, but HSE06 can overstate the gaps of such compounds, so either may be the nearer.", "The remaining notes are on the crystal's structure and ground state.", "Its volume ends 8% smaller than in the measured structure from which it began. The calculation leaves out thermal and zero-point expansion.", "Its opposed Cu moments are equal, as in an antiferromagnet, and it counts as ferrimagnetic only because no symmetry relates their sites."], "on_the_method": {"known_error": "We have no test on magnets or on bands as narrow as its electrons' and holes', whose masses depend strongly on the functional, and whose real carriers often hop as small polarons."}}, "run_times": {"this_property": ["r²SCAN+rVV10 single point with band energies, 5 runs (68 atoms, 72 k-points, spin-polarised): from 65 s (bands at 2 k-points) to 4.4 min (bands at 320 k-points) on 16 vCPUs (AMD EPYC), summing to 12 min.", "BoltzTraP2, band interpolation and Boltzmann transport (68 atoms, 14 bands, 46 irreducible k-points): 3 s on 4 vCPUs (AMD EPYC).", "Together these used 3.3 vCPU-hours."]}}